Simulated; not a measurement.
{"formula": "CoNi5Ga2", "space_group": "Pbam", "property": "orbital make-up of the electronic states", "method": {"name": "r²SCAN, with Löwdin's projections of the states", "program": "our DFT code", "known_error": "In our tests on 61 crystals, our DFT code and VASP agreed within 0.05 eV on a centre and 1 point on a share nine times in ten, but another choice of orbitals often changes a share by 10 to 60% of itself, and typically moves a centre by 0.1 eV, or by 0.3 for an early metal's d and 0.7 for a metal's p."}, "notes": ["Our DFT code projects the states on free atoms' orbitals, made orthogonal by Löwdin's method, and our own script averages over energy, so counts and shares are approximate.", "A shell's centre is the mean energy of the middle 80% of its filled states, over all its element's atoms, and its marks are the means around their 10% and 90% points. Its count includes its share of the bonds, so a formally empty shell has one too.", "Energies are from the Fermi level, and states are counted down to −12 eV, or −17 for Ga 4s and Ga 4p. A shell may have gaps between its marks, so its centre is a mean and needn't be a level. Weight in a distant band can pull a mark far out, and the centre too.", "Densities of states are of both spins, and are converged to about 5%, except beside narrow peaks and in dips. Those at the Fermi level are averaged over about 0.1 eV, so beside a steep edge they take in its tail.", "The rest of the states lies in shells that aren't named, such as most elements' outer s, or in no orbital, as between the atoms. Most metals' empty p shells aren't projected on, so their neighbours' counts and shares take in part of that weight.", "The remaining notes are on the crystal's structure and ground state.", "r²SCAN puts the magnetic metals Cr, Fe and Co too low in energy beside many of their compounds, so one that has been made can seem unstable, most of all where that element is among its competing phases.", "r²SCAN can give a metal moments that are too large, or that the real one lacks, and can choose the wrong order."], "structure": {"cell": {"a": 5.006, "b": 10.019, "c": 3.571}, "sites": [["Co", "2a", 0, 0, 0], ["Ni", "2c", 0, 0.5, 0], ["Ni", "4g", -0.0125, 0.2485, 0], ["Ni", "4h", 0.2391, 0.1222, 0.5], ["Ga", "4h", 0.2349, 0.3708, 0.5]], "relaxed_in": "r²SCAN", "starting_structure": "a calculated one from the Alexandria database"}, "values": {"filled_shells": {"Co 3d": {"electrons_per_atom": 7.7, "centre_eV": -2.82, "lower_mark_eV": -4.7, "upper_mark_eV": -0.7}, "Ni 3d": {"electrons_per_atom": 8.8, "centre_eV": -1.97, "lower_mark_eV": -3.8, "upper_mark_eV": -0.7}, "Ga 4s": {"electrons_per_atom": 1.3, "centre_eV": -7.49, "lower_mark_eV": -9.9, "upper_mark_eV": -2.2}, "Ga 4p": {"electrons_per_atom": 2.5, "centre_eV": -4.38, "lower_mark_eV": -7.5, "upper_mark_eV": -1.9}}, "states_at_the_fermi_level_per_eV_per_atom": 0.56, "mean_states_per_eV_per_atom_in_ranges_from_the_fermi_level": {"−1.5 to 0 eV": 1.73, "−0.3 to 0 eV": 0.64, "0 to 0.3 eV": 0.57, "0 to 1.5 eV": 0.51}, "shares_at_the_fermi_level_percent": {"Ni 3d": 66, "Co 3d": 16, "Ga 4p": 7, "Ga 4s": 5, "the rest": 7}, "states_at_the_fermi_level_per_eV_per_atom_of_its_element": {"Co 3d": 0.7, "Ni 3d": 0.59, "Ga 4s": 0.11, "Ga 4p": 0.15}}, "ground_state": {"method": "r²SCAN", "program": "our DFT code", "energy_above_hull_meV_per_atom": 35, "magnetic_order": "ferromagnetic"}, "notes_on_the_results": {"notes": ["Within 1.5 eV of the Fermi level the density of states, per eV and atom and averaged over about 0.1 eV, is highest (2.57) at −1.05 eV. It stays above half of that from −2.93 to −0.53 eV, which reaches beyond those 1.5 eV. Within 1.5 eV of the Fermi level it is lowest (0.34) at +1.05 eV."]}, "run_times": {"this_property": ["Our DFT code, r²SCAN single point with density of states (16 atoms, 280 k-points, 1,638-point k-mesh for the density of states, spin-polarised): 2.2 min on 16 vCPUs (AMD EPYC)."]}}